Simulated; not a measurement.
{"material": "R-3c Ga₂O₃(0001) on monolayer MoSe₂", "what": "A dielectric film's permittivity, and the inverse capacitance of its ideal interface, calculated in r²SCAN+rVV10", "check_against_measurements": "The interface capacitance from this method failed its check against measurements, so it is only an ideal, abrupt interface's and shouldn't be taken for a real device's. On six measured capacitors it did worse than guessing, being about 60 m²/F too low for two of amorphous Al₂O₃, for which sapphire stood in, and from 7 too low to 9 too high for the others. The permittivities were far better than guessing, but also missed the bars that were set beforehand: the static one through a few crystals with soft modes, and the electronic one narrowly.", "cell": {"method": "Both lattices are from r²SCAN+rVV10 in VASP, and the channel is strained to fit the film. This is the pair's smallest fit, whose faces needn't be those that would grow. The learned potential PET-MAD, with D3's dispersion, relaxed 32 placings and chose the endings and how the two lie, on a thicker channel that was then cut to one layer. r²SCAN+rVV10 in our DFT code then relaxed the stack to 0.01 eV/Å, within any symmetry that it nearly had, and with the channel's furthest plane of atoms held where that potential left it. The DFT runs have no spin. It wasn't searched for unstable modes, and nothing tests whether the two would react.", "film": {"bulk_lattice_lengths_A": [4.985, 4.985, 13.421], "atoms": 150, "thickness_between_outer_atoms_A": 20.6, "plane_at_the_interface_before_relaxing": "3 Ga"}, "channel": {"bulk_lattice_lengths_A": [3.31, 3.31, 13.126], "atoms": 21, "thickness_between_outer_atoms_A": 3.4, "plane_at_the_interface_before_relaxing": "7 Se", "strain_in_the_plane": "−1.4% and −1.4%"}, "shortest_distance_across": "2.72 Å, from the channel's Se to the film's Ga"}, "warnings": ["The film meets the channel with a bare cut of its crystal, whose atoms lack neighbours. A real, passivated face may lie further off, and each Å of vacuum adds 11.3 m²/F."], "definitions": "The permittivity is along the film's normal. For a film of thickness t, 1/C per area is t/(ε ε₀) plus this one interface's inverse capacitance, and a capacitor's other interface adds its own. t counts from where the film would begin if all its atoms had the density of its middle, and each Å by which that plane is moved into the film adds 11.29/ε m²/F. A negative value only means that the film acts thinner than t. The added oxide thickness is the same quantity in Å of SiO₂. The channel's quantum capacitance is left out, and is a further term in series, which can be far larger. Here t counts from 1.96 Å above the channel's highest atom. Our DFT code's own output counts t from the input's dielectric_boundary, midway between the two sides, so it prints another value.", "with_relaxed_ions": {"method": "r²SCAN+rVV10, on 3×3 k-points with 0.026 eV of Fermi–Dirac smearing. A charged sheet over the film draws in 3×10¹² electrons per cm², and the values come from a straight line through the potential's change in the film. The ions relax in its field, at 0 K, with the film free along its normal and in shear but clamped in its plane. Constant forces cancel those that the first relaxation left.", "program": "Our DFT code (PAW, 500 eV)", "known_error": "The permittivity was a median of 4% from measurements at room temperature, on 39 crystals, but four of the five measured above 30 came out 18 to 110% too high. The inverse capacitance failed its check, and in trials on about 40 stacks a thicker film, a tighter relaxation or an electrode's finer k-mesh moved it by up to 0.8 m²/F, but for one that then fell into another structure.", "warnings": ["Some of these results are doubtful; see the notes after them."], "errors_from_the_lines_bend_and_any_leak_alone": {"permittivity": 0.6, "inverse_capacitance_m2_per_F": 0.3}, "static_permittivity": 17.8, "inverse_interface_capacitance_m2_per_F": 3.0, "added_oxide_thickness_A": 1.0, "notes_on_the_results": {"warnings": ["The gate stack's results may be inaccurate because the permittivity varies by 3.6% near the middle of the film. Use a thicker film of one material."]}}, "with_frozen_ions": {"method": "r²SCAN+rVV10, on 3×3 k-points with 0.026 eV of Fermi–Dirac smearing. A charged sheet over the film draws in 3×10¹² electrons per cm², and the values come from a straight line through the potential's change in the film. The ions are frozen.", "program": "Our DFT code (PAW, 500 eV)", "known_error": "The permittivity was 5% too high on average, against 36 measured crystals. This inverse capacitance wasn't compared with measurements. A k-mesh twice as fine moved it by up to 0.3 m²/F on ten electrodes. VASP repeated it within 0.5 on five of the six stacks that had a value in both codes.", "errors_from_the_lines_bend_and_any_leak_alone": {"permittivity": 0.006, "inverse_capacitance_m2_per_F": 0.05}, "electronic_permittivity": 3.94, "inverse_interface_capacitance_m2_per_F": 6.6, "added_oxide_thickness_A": 2.3}, "bulk_crystal": {"method": "The dielectric response of the film's bulk crystal in r²SCAN+rVV10, along the film's normal, at 0 K and in a fixed cell", "program": "our DFT code", "known_error": "Against measurements, the electronic value was 5% too high on average (41 crystals). The static one was a median of 5% off (43), but up to 60% too high where a mode is soft, and over three times too high in rutile.", "pressure_at_this_lattice_GPa": -1.2, "static_permittivity": 17.9, "electronic_permittivity": 3.95}, "structure": {"about": "As relaxed above. The first 150 atoms are the film's.", "cell_in_the_plane_A": [[0.0, 8.635], [-7.478, -4.318]], "symbols": "Ga O O O Ga Ga O O O Ga Ga O O O Ga Ga O O O Ga Ga O O O Ga Ga O O O Ga Ga O O O Ga Ga O O O Ga Ga O O O Ga Ga O O O Ga Ga O O O Ga Ga O O O Ga Ga O O O Ga Ga O O O Ga Ga O O O Ga Ga O O O Ga Ga O O O Ga Ga O O O Ga Ga O O O Ga Ga O O O Ga Ga O O O Ga Ga O O O Ga Ga O O O Ga Ga O O O Ga Ga O O O Ga Ga O O O Ga Ga O O O Ga Ga O O O Ga Ga O O O Ga Ga O O O Ga Se Mo Se Se Mo Se Se Mo Se Se Mo Se Se Mo Se Se Mo Se Se Mo Se", "positions_A": "-2.25 4.31 32.62; -2.97 0.05 32.53; -0.69 1.49 32.53; -3.08 2.74 32.53; -4.74 2.87 31.64; -2.25 1.43 31.29; -3.97 4.20 30.29; -6.28 2.86 30.29; -3.97 1.53 30.29; -2.25 4.31 29.42; -4.74 2.87 28.88; -3.01 3.00 28.04; -5.72 4.30 28.04; -0.50 1.30 28.04; -2.25 1.43 27.24; -2.25 4.31 26.62; -1.49 2.74 25.81; -3.76 1.43 25.81; -1.49 0.12 25.81; -4.74 2.87 25.00; -2.25 1.43 24.40; -5.50 1.56 23.58; -3.23 2.87 23.58; -5.50 4.18 23.58; -2.25 4.31 22.76; -4.74 2.87 22.17; -3.98 1.30 21.35; -3.76 4.31 21.35; -1.49 3.00 21.35; -2.25 1.43 20.53; -2.25 4.31 19.94; -3.00 0.12 19.12; -0.74 1.43 19.12; -3.01 2.74 19.12; -4.74 2.87 18.31; -2.25 1.43 17.69; -3.98 4.18 16.89; -6.26 2.87 16.89; -3.99 1.55 16.89; -2.25 4.30 16.06; -4.74 2.87 15.49; -3.01 2.97 14.65; -5.70 4.32 14.66; -0.53 1.33 14.64; -2.26 1.43 13.65; -2.27 4.30 13.30; -1.53 2.80 12.41; -3.82 1.38 12.40; -1.41 0.11 12.40; -4.75 2.88 12.06; -4.74 -0.01 32.62; -5.46 4.37 32.53; -3.19 5.81 32.53; -5.57 -1.57 32.53; 0.25 2.87 31.64; -4.74 -2.89 31.29; -6.46 -0.11 30.29; -1.30 2.86 30.29; -6.46 -2.79 30.29; -4.74 -0.01 29.42; 0.25 2.87 28.88; -5.51 -1.32 28.04; -0.73 4.30 28.04; -3.00 5.62 28.04; -4.74 5.74 27.24; -4.74 -0.01 26.62; -3.98 -1.58 25.81; -6.25 -2.89 25.81; -3.99 4.44 25.81; 0.24 2.87 25.00; -4.74 5.74 24.40; -0.51 1.56 23.58; -5.72 -1.45 23.58; -0.51 4.18 23.58; -4.74 -0.01 22.76; 0.24 2.87 22.17; -6.48 -3.02 21.35; -6.25 -0.01 21.35; -3.98 -1.32 21.35; -4.74 5.75 20.53; -4.74 -0.01 19.94; -5.50 4.44 19.12; -3.23 5.75 19.12; -5.50 -1.58 19.12; 0.24 2.87 18.32; -4.74 5.75 17.69; -6.47 -0.14 16.90; -1.27 2.88 16.90; -6.49 -2.76 16.90; -4.75 -0.01 16.06; 0.24 2.87 15.52; -5.51 -1.35 14.64; -0.71 4.31 14.64; -3.03 5.64 14.64; -4.74 5.74 13.66; -4.74 0.01 13.30; -4.02 -1.49 12.41; -6.28 -2.95 12.42; -3.92 4.43 12.40; 0.24 2.86 12.36; 0.25 8.62 32.62; -0.48 4.37 32.53; -5.68 1.49 32.53; -0.59 7.06 32.53; -2.25 7.18 31.64; 0.25 5.74 31.29; -1.48 -0.11 30.29; -3.79 -1.45 30.29; -1.47 5.85 30.29; 0.25 -0.01 29.42; -2.25 -1.45 28.88; -0.52 7.32 28.04; -3.23 -0.02 28.04; -5.49 1.30 28.04; 0.24 5.74 27.24; 0.24 8.62 26.62; -6.48 2.74 25.81; -1.27 5.75 25.81; -6.48 0.12 25.81; -2.25 7.18 25.00; 0.24 5.75 24.40; -3.00 5.87 23.58; -0.74 7.18 23.58; -3.01 -0.14 23.58; 0.24 8.62 22.76; -2.25 7.18 22.17; -1.49 5.62 21.35; -1.27 -0.01 21.35; -6.48 3.00 21.35; 0.24 5.75 20.53; 0.25 8.62 19.94; -0.51 4.44 19.12; -5.72 1.43 19.12; -0.51 7.06 19.12; -2.25 7.18 18.32; 0.24 5.75 17.70; -1.48 -0.14 16.89; -3.76 -1.44 16.89; -1.50 5.87 16.89; -7.23 4.31 16.06; -2.25 -1.45 15.51; -0.53 7.28 14.64; -3.20 0.00 14.64; -5.52 1.31 14.66; -7.23 1.43 13.66; -7.22 4.30 13.30; -6.51 2.80 12.41; -1.32 5.67 12.41; -6.41 0.12 12.43; -2.25 7.18 12.28; -3.79 6.07 6.00; -2.00 5.46 7.67; -3.77 6.08 9.35; -1.65 3.60 6.01; -7.34 -1.33 7.67; -1.64 3.62 9.35; -4.85 2.99 6.03; -3.06 2.37 7.69; -4.85 2.98 9.35; -6.98 -3.18 6.01; -5.21 4.85 7.69; -7.01 -3.18 9.35; -2.72 0.53 6.00; -0.94 -0.10 7.67; -2.71 0.51 9.35; -5.92 -0.09 6.00; -4.13 -0.71 7.67; -5.91 -0.11 9.34; -0.57 6.69 6.00; -6.28 1.75 7.69; -0.59 6.69 9.35"}, "run_times": ["structure search with the learned potential PET-MAD and D3 (192 atoms): 461 s on 16 vCPUs (AMD EPYC).", "r²SCAN+rVV10 relaxation of the stack in our DFT code (171 atoms): 227 s on 32 vCPUs (AMD EPYC).", "r²SCAN+rVV10 gating of the stack with frozen ions in our DFT code (171 atoms): 702 s on 16 vCPUs (AMD EPYC).", "r²SCAN+rVV10 gating of the stack with relaxed ions in our DFT code (171 atoms): 2,560 s on 32 vCPUs (AMD EPYC).", "r²SCAN+rVV10 dielectric response of the bulk crystal in our DFT code (10 atoms): 63 s on 16 vCPUs (AMD EPYC)."]}